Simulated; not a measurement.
{"formula": "Pd6Au5Sn", "space_group": "Immm", "property": "Mössbauer parameters", "of": {"nucleus": "119Sn"}, "method": {"name": "r²SCAN", "program": "dft", "known_error": "In our tests its isomer shifts missed 27 measured ones by 0.12 mm/s on average, and its splittings were typically a quarter off, and too large for tin(II)."}, "notes": ["The parameters are for atoms at rest. Velocities are for the γ ray of 23.87 keV. The splitting has the sign of eQVzz, for the excited level's tabulated quadrupole moment Q of −132 mb (Stone, IAEA, INDC(NDS)-0833, 2021).", "The isomer shift is against CaSnO₃ or SnO₂, from the density at the nucleus by a straight line that is fitted to the measured shifts of 27 sites. How well it ranks similar crystals hasn't been tested.", "Spin–orbit coupling is left out, which can move the gradients at and beside Au and Sn. In our tests it moved some heavy elements' by next to nothing, and Bi's in Bi₂Se₃ by over half."], "values": {"sites": {"Sn": {"isomer_shift_mm_per_s": 1.6, "quadrupole_splitting_mm_per_s": 0.55, "Vzz_1e21_V_per_m2": -6.53, "asymmetry": 0.37, "Vzz_axis": "along b"}}}, "structure": {"cell": {"a": 4.285, "b": 7.219, "c": 12.727}, "sites": [["Pd", "4g", 0, 0.2649, 0], ["Pd", "8l", 0, 0.2422, 0.3378], ["Au", "2b", 0, 0.5, 0.5], ["Au", "4i", 0, 0, 0.163], ["Au", "4j", 0.5, 0, 0.3225], ["Sn", "2c", 0.5, 0.5, 0]], "relaxed_in": "r²SCAN", "starting_structure": "a calculated one from the Alexandria database"}, "ground_state": {"method": "r²SCAN", "program": "dft", "energy_above_hull_meV_per_atom": 5, "magnetic_order": "none"}, "notes_on_the_results": {"notes": ["By Löwdin's projections, Sn's valence shell holds 1.38 s and 2.61 p electrons, of which the p orbital along the axis of Vzz holds 0.90 electrons, and the two across it 0.86 each on average. These counts move charge from anions to cations, so they compare only between sites with like neighbours, and to about 0.03 electron. In our tests an imbalance of under 0.2 electron followed the gradient poorly. In a few test crystals an s electron was worth about +3.6 mm/s of shift, and a p electron −0.4."]}, "run_times": {"this_property": ["r²SCAN single point with electric field gradients, 2 runs (12 atoms): 17 s (480 k-points) and 40 s (960 k-points) on 16 vCPUs (Intel Xeon).", "r²SCAN single point (12 atoms, 480 k-points): 14 s on 16 vCPUs (AMD EPYC).", "Together these used 19 vCPU-minutes."]}}